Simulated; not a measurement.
{"title": "Selective deposition: binding and first reactions of Co(CO)₃(NO) [tricarbonyl(nitrosyl)cobalt] on bare Ru(0001)", "notation": "A star marks what is bound to the surface. CO is carbonyl and NO is nitrosyl.", "series": [{"series": "Selective deposition: Co(CO)₃(NO) [tricarbonyl(nitrosyl)cobalt] on each surface", "what_changes": "the surface"}, {"series": "Selective deposition: each precursor on bare Ru(0001)", "what_changes": "the precursor"}], "method": {"slab": "The slab was cut from the bulk crystal, with 4 atomic layers. The lowest 2 are held at the bulk's places. For this record DFT relaxed all but the 32 held atoms of the slab's 64 (Ru₆₄), in a periodic cell of 10.79 by 10.79 Å at 120° (1.01 nm²) that is 25 Å high.", "dft": "Plane-wave PAW DFT in our DFT code, with a cutoff of 540 eV (around which the plane waves fade out), a 3×3 mesh of k-points shifted from Γ by 0.5 and 0.5 of a step, Gaussian smearing of 0.2 eV and a dipole correction. Each gas is one molecule in a box, at the same cutoff. Structures were converged on r²SCAN+rVV10's own forces, to 0.03 eV/Å unless a doubt says otherwise, by our optimiser, in which a learned potential only chooses the next point. Each energy is then a single point with a search for lower electronic states, magnetic ones included. The values in optB88-vdW, rev-vdW-DF2 and RPBE are such single points on r²SCAN+rVV10's structures, and not those methods' own minima or saddles. RPBE has no dispersion term, so can put a state that dispersion binds, as it does a large adsorbed molecule, far too high. The values on a finer k-mesh are single points on the same structures.", "search_for_poses": "Poses of the whole molecule were proposed by the learned potential PET-MAD-S 1.6.0 and another learned potential, from 240 starts and by brief heating. DFT relaxed 6 of the lowest. The bound state is the lowest that stayed whole, of those and of the reactions' own starts, and a lower one may exist.", "search_for_reactions": "The sorts of reaction were chosen by rule, from the molecule's groups and the face's sites. Each was searched with the potential PET-MAD (PET-MAD-S 1.6, learned from r²SCAN without spin), with D3(BJ) added, from many docked starts at a few sites of each kind and from the lowest poses, by climbing from half-made bonds and by driving them. DFT followed the likeliest paths of the likeliest sorts, going by their tops and by how firmly their products are held. A product is its own path's, and a lower one may lie at another site. A saddle has a negative curvature in DFT, and was followed down on both sides. No barrier was searched for between the gas, the bound state and a path's own start. A lower path, or another reaction altogether, may exist.", "warnings": "The optimiser's points go through the program's interface for dynamics, which can warn of a trajectory's energy whenever the search jumps to an unrelated structure. A real change of electronic state at a given structure shows against its single point, and is then listed as a doubt.", "states": "All of these are r²SCAN+rVV10's, unless a key names another method. An atom's number is its place in the cell, and a bonded neighbour is any atom within about 1.3 times the sum of the covalent radii, which at a saddle can be a mere contact. Energies count from the surface before the step, with any arriving gas far away. An imaginary wavenumber is from DFT's curvature along a direction that the optimiser's model gave, so its size is a lower limit. Atoms' moments are Hirshfeld's. Where a molecule has no bound empty level, its LUMO is a state of its box. A d band's centre is taken from 10 eV below the Fermi level to 5 eV above. The dipole is the whole cell's, and is positive where its positive end is on top. Lists of vibrations hold the other atoms still, and so can give a smaller imaginary one. Positions are those of the molecule and the atoms that hold it, with the vacuum along +z."}, "known_errors": ["This method's transition states missed our check against measurements: r²SCAN+rVV10 put 18 of 19, mostly of small molecules on silicon and metals, lower against the gas than experiments do, and was off by 0.38 eV on average (76% of their mean size, or 3.7 decades in a rate at 250 °C), and rev-vdW-DF2 by 0.30 eV (59%). A second check judged r²SCAN+rVV10's mean errors by pass marks that we fixed beforehand. Its measurements are mostly of small molecules, and its desorptions mostly of weakly bound ones, near 200 K. The 55 free-energy barriers to desorption from metals were 22% off, mostly too high, which passes, but is no better than guessing one value for all (rev-vdW-DF2 was 30% off, mostly too low, and misses). Without Au and Ag r²SCAN+rVV10's error is 32%, which would miss. The 31 on bare oxides and graphite were 18% off, which passes (rev-vdW-DF2 was 29% off, and misses). The 20 prefactors of desorption were 1.5 decades off, mostly too high, which only just passes, but is no better than guessing one value for all. The 16 free-energy barriers to a first reaction on metals were 26% off, mostly too low, which misses (rev-vdW-DF2 was 26% off, mostly too low, and misses). The 14 free-energy barriers to a layer's decomposition on metals were 51% off, mostly too high, which misses, and is no better than guessing one value for all (rev-vdW-DF2 was 50% off, and misses). The worst was four times too high, in a perfect layer that left its fragments no free site, and 3 more layers gave no value. The 10 chances that a precursor reacts at a collision were 4.2 decades off, too high in 8, which misses, and is no better than guessing one value for all (rev-vdW-DF2 was 4.0 decades off, too high in 8, and misses). About half of those references are our estimates from the dose that saturates a face, whereas the calculation is for its best site. The 12 chances that H₂ or CH₄ reacts at a collision with a metal were 1.6 decades off, too high in 12, which passes (rev-vdW-DF2 was 1.0 decades off, too high in 10, and passes). The 43 full layers' densities were 27% off, which misses. On metals the outcome was right for 42 of 43 molecules that react on heating, and 18 of 27 that leave whole, which misses. Another 5 of its slowest cases hadn't ended. No rate was checked for a precursor of Mo, Ru or Hf, on a native oxide, or for any precursor on a layer.", "In r²SCAN+rVV10, 39 bound states moved by 0.02 eV on average (1% of the binding), and by 0.2 eV at most. The tops of 34 fastest reactions moved by 0.11 eV (11% of the barrier): four were lower by 0.1 to 0.5 eV, and three were higher, the worst by 0.8 and 1.2 eV. Once a slower reaction's top fell by 0.5 eV, which made it the fastest. Both searches share their potentials and their rules for sites, so they can miss the same path.", "Four cases with cobalt's spin, three of them on its oxide, were repeated in VASP as r²SCAN+rVV10 single points. Of their 14 energies, 12 agree within 0.03 eV (by 1% of their mean size, on average). The other two are 0.4 and 1.1 eV higher in VASP (32% and 24%), which kept another spin in the first, and probably another electronic state in the second. Two repeats on the metal didn't finish.", "Outside the rates, energies are electronic ones, extrapolated to no smearing, with no zero-point, thermal or entropy terms and no spin–orbit coupling. They hold for this slab and coverage, and the slab's size wasn't varied for this case.", "The face is one ideal slab, without steps, defects or impurities other than any that its description names, and it carries one such molecule in each cell.", "These are calculated steps on ideal slabs, and no forecast of whether or where a film grows, even where the methods agree. A rule that we built on such steps called 22 of 50 published cases of selective deposition rightly (44%), where always saying “no selectivity” gets 25."], "binding": {"value": {"quantity": "adsorption energy, which is negative where it binds. With its sign turned it's the barrier to desorption, if none lies in the way of adsorption", "eV": {"r²SCAN+rVV10": -4.16, "optB88-vdW": -3.35, "rev-vdW-DF2": -3.54, "RPBE": -1.41, "r²SCAN+rVV10 on a finer k-mesh": -4.17}, "agreement": "The slab's 3 methods with dispersion agree on the sign, and span 0.81 eV, or 19% of r²SCAN+rVV10's value. RPBE, without dispersion, has the same sign as r²SCAN+rVV10."}, "relaxed_poses_above_the_lowest_in_r²SCAN+rVV10_eV": "0.00, 0.14 (it reacted), 0.20 (it reacted), 0.31, 0.35, 0.43. These are the relaxations' own energies, before any search for a lower magnetic state.", "held_by": "5 bonds between its C and the face's Ru, 2 bonds between its N and the face's Ru, 3 bonds between its Co and the face's Ru and 3 bonds between its O and the face's Ru", "shortest_distances_Å": {"its C to the face's Ru": 2.04, "its N to the face's Ru": 2.03, "its Co to the face's Ru": 2.47}, "its_most_stretched_bond": "Co–N, by 20%", "states": {"the surface alone": {"bonded_neighbours_Å": {"Ru60": "9 Ru at 2.57 to 2.70", "Ru64": "9 Ru at 2.57 to 2.70"}, "bader_charges_e": {"Ru60": -0.06, "Ru64": -0.06}, "work_function_eV": 5.15, "d_band_centres_from_the_fermi_level_eV": {"Ru60": -1.65, "Ru64": -1.65}, "dipole_e_Å": 0.02}, "the free molecule": {"bonded_neighbours_Å": {"Co65": "N72 1.64, C66 1.78, C70 1.78, C68 1.78", "C66": "O67 1.14, Co65 1.78", "N72": "O73 1.15, Co65 1.64"}, "bader_charges_e": {"Co65": 0.78, "C66": 1.01, "N72": 0.13}, "homo_lumo_gap_eV": {"r²SCAN+rVV10": 3.35}}, "the bound molecule": {"bonded_neighbours_Å": {"Ru60": "C66 2.04, Co65 2.58, 9 Ru at 2.58 to 2.77", "Ru64": "N72 2.03, Co65 2.47, C70 2.48, 9 Ru at 2.58 to 2.77", "Co65": "C68 1.75, C70 1.84, C66 1.87, N72 1.96, Ru64 2.47, Ru60 2.58, Ru61 2.73", "C66": "O67 1.21, Co65 1.87, Ru60 2.04, Ru57 2.42", "N72": "O73 1.32, Co65 1.96, Ru64 2.03, Ru59 2.03"}, "bader_charges_e": {"Ru60": 0.06, "Ru64": 0.2, "Co65": 0.68, "C66": 0.58, "N72": -0.4, "sum over the atoms from the gas": -1.6}, "work_function_eV": 5.51, "dipole_e_Å": -0.2}}, "vibrations": {"method": "r²SCAN+rVV10, harmonic, with imaginary wavenumbers written as negative", "moving_atoms": "C3CoNO4", "zero_point_energy_less_the_reactants_eV": -0.06, "wavenumbers_per_cm": [2101, 1588, 1552, 1005, 585, 562, 536, 512, 486, 458, 442, 402, 381, 379, 348, 320, 299, 267, 250, 197, 177, 166, 145, 115, 107, 59, 56]}, "positions_Å": "Ru49 1.38 0.80 12.32; Ru57 -4.08 0.80 12.34; Ru59 -1.41 -3.86 12.39; Ru60 -2.77 -1.56 12.34; Ru61 -1.33 0.79 12.41; Ru63 1.37 -3.92 12.38; Ru64 0.00 -1.53 12.30; Co65 -1.26 -1.11 14.38; C66 -3.00 -0.51 14.07; O67 -3.87 0.20 14.54; C68 -1.19 -1.08 16.13; O69 -1.13 -1.04 17.27; C70 -0.08 0.26 14.01; O71 0.91 0.77 14.51; N72 -0.44 -2.79 13.82; O73 0.65 -3.37 14.27"}, "reactions": [{"sort": "scission of its Co–CO bond", "equation": "Co(CO)₃(NO) → Co(CO)₂(NO)* + CO*", "reacting_bonds": {"where_the_path's_search_began": "with the molecule's Co brought to a Ru atom bonded to nine Ru, and its C to a Ru atom bonded to nine Ru", "bonds_to_break": ["Co65–C70"], "pairs_that_the_search_drew_together": ["Co65–Ru56", "C70–Ru55"]}, "outcome": "One saddle was found on the path. The product has a lower form, which a learned potential found and DFT relaxed, and the way to it wasn't calculated. The reaction energy is that form's.", "doubts": ["Some of these results are doubtful; see the notes after them."], "values": [{"quantity": "barrier, from the bound molecule to the highest saddle", "eV": {"r²SCAN+rVV10": 0.27, "optB88-vdW": 0.08, "rev-vdW-DF2": 0.17, "RPBE": -0.08, "r²SCAN+rVV10 on a finer k-mesh": 0.29}, "agreement": "The slab's 3 methods with dispersion span 0.19 eV, or 70% of r²SCAN+rVV10's value. RPBE, without dispersion, has the opposite sign to r²SCAN+rVV10."}, {"quantity": "energy of the highest saddle, from the reactants apart", "eV": {"r²SCAN+rVV10": -3.88, "optB88-vdW": -3.27, "rev-vdW-DF2": -3.36, "RPBE": -1.49, "r²SCAN+rVV10 on a finer k-mesh": -3.88}, "agreement": "The slab's 3 methods with dispersion agree on the sign, and span 0.61 eV, or 16% of r²SCAN+rVV10's value. RPBE, without dispersion, has the same sign as r²SCAN+rVV10."}, {"quantity": "reaction energy with all the products on the surface, from the reactants apart", "eV": {"r²SCAN+rVV10": -4.21, "optB88-vdW": -3.55, "rev-vdW-DF2": -3.64, "RPBE": -1.8, "r²SCAN+rVV10 on a finer k-mesh": -4.21}, "agreement": "The slab's 3 methods with dispersion agree on the sign, and span 0.66 eV, or 16% of r²SCAN+rVV10's value. RPBE, without dispersion, has the same sign as r²SCAN+rVV10."}], "notes": ["In the potential, 2 of the 29 paths that were found reached the product with no saddle."], "states": [{"state": "the path's start", "is": "a minimum", "energy_eV": -4.09, "lengths_Å": {"Co65–C70": 1.86, "Co65–Ru56": 2.46, "C70–Ru55": 2.07}, "bonded_neighbours_Å": {"Ru55": "C70 2.07, 9 Ru at 2.65 to 2.74, Co65 2.82", "Ru56": "N72 2.04, Co65 2.46, C70 2.47, 9 Ru at 2.58 to 2.80", "Co65": "C66 1.75, C70 1.86, C68 1.94, N72 1.89, Ru56 2.46, Ru51 2.57, Ru55 2.82", "C70": "O71 1.23, Co65 1.86, Ru55 2.07, Ru60 2.34, Ru56 2.47"}, "bader_charges_e": {"Ru55": 0.09, "Ru56": 0.19, "Co65": 0.68, "C70": 0.52, "sum over the atoms from the gas": -1.42}, "work_function_eV": 5.62, "dipole_e_Å": -0.26, "other_bonds_since_the_reactants": "Ru51–Co65, Ru51–C68, Ru52–N72, Ru53–O73, Ru55–Co65, Ru56–C70, Ru56–N72, Ru60–C70 and 1 more formed"}, {"state": "the saddle", "is": "a saddle", "energy_eV": -3.88, "lengths_Å": {"Co65–C70": 1.96, "Co65–Ru56": 2.49, "C70–Ru55": 2.02}, "imaginary_wavenumber_per_cm": 43, "bonded_neighbours_Å": {"Ru55": "C70 2.02, 9 Ru at 2.67 to 2.74, Co65 2.74", "Ru56": "N72 2.01, Co65 2.49, 9 Ru at 2.57 to 2.80", "Co65": "C66 1.76, C68 1.91, C70 1.96, N72 1.91, Ru56 2.49, Ru51 2.57, Ru55 2.74", "C70": "O71 1.18, Co65 1.96, Ru55 2.02"}, "bader_charges_e": {"Ru55": 0.08, "Ru56": 0.14, "Co65": 0.65, "C70": 0.74, "sum over the atoms from the gas": -1.22}, "work_function_eV": 5.69, "dipole_e_Å": -0.3, "other_bonds_since_the_reactants": "Ru51–Co65, Ru51–C68, Ru52–N72, Ru53–O73 and Ru56–N72 formed"}, {"state": "the path's end", "is": "a minimum", "energy_eV": -3.96, "lengths_Å": {"Co65–C70": 2.67, "Co65–Ru56": 2.48, "C70–Ru55": 1.87}, "bonded_neighbours_Å": {"Ru55": "C70 1.87, 9 Ru at 2.69 to 2.81, Co65 2.83", "Ru56": "N72 2.03, Co65 2.48, 9 Ru at 2.57 to 2.81", "Co65": "C66 1.75, C68 1.85, N72 1.84, Ru56 2.48, Ru51 2.53, Ru55 2.83", "C70": "O71 1.16, Ru55 1.87"}, "bader_charges_e": {"Ru55": 0.1, "Ru56": 0.1, "Co65": 0.65, "C70": 0.87, "sum over the atoms from the gas": -1.14}, "work_function_eV": 5.76, "dipole_e_Å": -0.33, "other_bonds_since_the_reactants": "Ru51–Co65, Ru51–C68, Ru52–N72, Ru53–O73, Ru55–Co65 and Ru56–N72 formed"}, {"state": "the settled product", "bonded_neighbours_Å": {"Ru55": "9 Ru at 2.59 to 2.74", "Ru56": "N72 2.03, Co65 2.51, 9 Ru at 2.58 to 2.80", "Co65": "C66 1.76, C68 2.22, N72 1.83, O69 1.97, Ru56 2.51, Ru51 2.58", "C70": "O71 1.15, Ru59 1.88"}, "bader_charges_e": {"Ru55": 0.06, "Ru56": 0.14, "Co65": 0.75, "C70": 0.93}, "moments_muB": {"cell": 0.3, "Ru55": 0.04, "Ru56": -0.02, "Co65": 0.32, "C70": 0.0}, "work_function_eV": 5.53, "dipole_e_Å": -0.2}], "vibrations_at_its_top": {"method": "r²SCAN+rVV10, harmonic, with imaginary wavenumbers written as negative", "moving_atoms": "C3CoNO4", "zero_point_energy_less_the_reactants_eV": -0.07, "wavenumbers_per_cm": [2105, 1819, 1783, 1027, 580, 539, 519, 486, 449, 417, 404, 388, 370, 360, 340, 329, 292, 232, 212, 187, 172, 128, 101, 57, 53, 51, -41]}, "positions_Å": {"the saddle": "Ru51 -1.40 5.38 12.35; Ru52 -2.70 7.73 12.39; Ru53 -1.36 10.16 12.37; Ru55 1.33 5.46 12.44; Ru56 0.02 7.79 12.26; Co65 -0.30 6.51 14.37; C66 -0.30 6.69 16.12; O67 -0.30 6.81 17.25; C68 -1.39 4.95 14.33; O69 -1.82 4.16 15.09; C70 1.63 6.16 14.30; O71 2.50 6.36 15.08; N72 -1.24 8.07 13.80; O73 -1.25 9.29 14.28", "the settled product": "Ru50 0.01 3.12 12.42; Ru51 -1.37 5.42 12.32; Ru52 -2.72 7.72 12.39; Ru53 -1.36 10.17 12.37; Ru55 1.34 5.47 12.32; Ru56 0.04 7.75 12.32; Ru59 4.04 5.46 12.43; Co65 -0.51 6.56 14.46; C66 0.44 7.34 15.72; O67 1.12 7.86 16.47; C68 -0.44 4.43 13.86; O69 -0.38 4.68 15.06; C70 4.00 5.49 14.31; O71 3.96 5.51 15.46; N72 -1.31 8.07 13.80; O73 -1.25 9.31 14.27"}, "notes_on_the_results": {"doubts": ["At the saddle none of the step's own bonds is clearly forming or breaking: each is either well beyond a bond's length or little changed by the unstable mode, in which O71 moves most. So it's either a very loose saddle or that of another motion on the way, such as a group's turning. Values that rest on it are this path's, and a better path may lie lower."]}}, {"sort": "scission of its Co–NO bond", "equation": "Co(CO)₃(NO) → Co(CO)₃* + NO*", "reacting_bonds": {"where_the_path's_search_began": "with only the ligand brought to a Ru atom bonded to nine Ru", "bonds_to_break": ["Co65–N72"], "pairs_that_the_search_drew_together": ["N72–Ru59"]}, "outcome": "One saddle was found on the path.", "doubts": ["Some of these results are doubtful; see the notes after them."], "values": [{"quantity": "barrier, from the bound molecule to the highest saddle", "eV": {"r²SCAN+rVV10": 0.43, "optB88-vdW": 0.44, "rev-vdW-DF2": 0.43, "RPBE": 0.32, "r²SCAN+rVV10 on a finer k-mesh": 0.43}, "agreement": "The slab's 3 methods with dispersion span 0.01 eV, or 2% of r²SCAN+rVV10's value."}, {"quantity": "energy of the highest saddle, from the reactants apart", "eV": {"r²SCAN+rVV10": -3.73, "optB88-vdW": -2.91, "rev-vdW-DF2": -3.11, "RPBE": -1.08, "r²SCAN+rVV10 on a finer k-mesh": -3.74}, "agreement": "The slab's 3 methods with dispersion agree on the sign, and span 0.82 eV, or 22% of r²SCAN+rVV10's value. RPBE, without dispersion, has the same sign as r²SCAN+rVV10."}, {"quantity": "reaction energy with all the products on the surface, from the reactants apart", "eV": {"r²SCAN+rVV10": -4.3, "optB88-vdW": -3.47, "rev-vdW-DF2": -3.67, "RPBE": -1.57, "r²SCAN+rVV10 on a finer k-mesh": -4.31}, "agreement": "The slab's 3 methods with dispersion agree on the sign, and span 0.83 eV, or 19% of r²SCAN+rVV10's value. RPBE, without dispersion, has the same sign as r²SCAN+rVV10."}], "states": [{"state": "the saddle", "is": "a saddle", "energy_eV": -3.73, "lengths_Å": {"Co65–N72": 2.82, "N72–Ru59": 1.98}, "imaginary_wavenumber_per_cm": 77, "bonded_neighbours_Å": {"Ru59": "N72 1.98, 9 Ru at 2.60 to 2.84", "Co65": "C68 1.75, C70 1.81, C66 1.81, Ru60 2.51, Ru64 2.52, Ru61 2.70", "N72": "O73 1.26, Ru59 1.98, Ru63 1.99, Ru64 2.01"}, "bader_charges_e": {"Ru59": 0.17, "Co65": 0.55, "N72": -0.33, "sum over the atoms from the gas": -1.6}, "work_function_eV": 5.51, "dipole_e_Å": -0.2, "other_bonds_since_the_reactants": "Ru49–C70, Ru49–O71, Ru57–C66, Ru57–O67, Ru60–Co65, Ru60–C66, Ru61–Co65, Ru61–C70 and 5 more formed"}, {"state": "the path's end", "is": "a minimum", "energy_eV": -4.3, "lengths_Å": {"Co65–N72": 2.58, "N72–Ru59": 2.0}, "bonded_neighbours_Å": {"Ru59": "N72 2.00, 9 Ru at 2.59 to 2.81", "Co65": "C68 1.76, C70 1.82, C66 1.86, O73 2.01, Ru64 2.53, Ru60 2.66, Ru61 2.72", "N72": "O73 1.29, Ru64 1.98, Ru59 2.00, Ru63 2.03"}, "bader_charges_e": {"Ru59": 0.18, "Co65": 0.71, "N72": -0.39, "sum over the atoms from the gas": -1.58}, "work_function_eV": 5.46, "dipole_e_Å": -0.17, "other_bonds_since_the_reactants": "Ru49–C70, Ru49–O71, Ru57–C66, Ru57–O67, Ru60–Co65, Ru60–C66, Ru61–Co65, Ru61–C70 and 5 more formed"}], "notes_on_the_results": {"doubts": ["At the saddle none of the step's own bonds is clearly forming or breaking: each is either well beyond a bond's length or little changed by the unstable mode, in which O73 moves most. So it's either a very loose saddle or that of another motion on the way, such as a group's turning. Values that rest on it are this path's, and a better path may lie lower."]}}], "other_sorts_that_were_searched": [{"sort": "scission of its N–O bond", "equation": "Co(CO)₃(NO) → O* + C₃CoNO₃*", "outcome": "The potential ranked it behind those above, so DFT didn't follow it."}], "rates": {"about": "Rates are by transition-state theory, from each named method's energies on r²SCAN+rVV10's structures, with a value for each temperature. The spread is the range of the methods' logarithms. rev-vdW-DF2 and optB88-vdW are close kin, so their agreement shows little. Gases are ideal, with their translation, rigid rotation, symmetry number and spin. Calculated vibrations are r²SCAN+rVV10's harmonic ones, of the whole molecule and of the surface's light atoms that it engages. A small imaginary one counts as real, and any under 50 cm⁻¹ is raised to that. Every site is taken to cover 0.2 nm², to match the calculated one, to ignore its neighbours and to trap each molecule that strikes it while it's empty. Desorption follows from that by detailed balance. “At once” marks a constant over kT/h, about 10¹³ s⁻¹, where this theory fails and no spread is given. A reaction's rate is how fast an unreacted site is converted for good, if that were its only reaction. A product can fall back until its by-product leaves, or until a further step uses it up, which is assumed to take a second. Only the time that a site spends unreacted is counted, so a rate can exceed that step's. The rate includes the wait for a molecule, so it can't exceed the collisions, and methods that all reach that limit may still differ on the barrier. Tunnelling, other conformers and a weakly bound molecule's free gliding are left out, so the spread isn't the whole error. These are single steps on an ideal face, and not rates of growth.", "celsius": [150, 250, 350, 450], "gas_pressure_Pa": 10, "log10_collisions_with_a_site_per_second": [4.3, 4.2, 4.2, 4.2], "the_whole_molecule": {"vibrations": "calculated", "entropy_of_adsorption_J_per_mol_K_at_250_C_and_1_bar": -230, "desorption": {"log10_prefactor_per_second_at_250_C": 20.1, "arrhenius_activation_energy_eV_at_250_C": {"r²SCAN+rVV10": 4.16, "rev-vdW-DF2": 3.54, "optB88-vdW": 3.35}, "log10_rate_constant_per_second": {"r²SCAN+rVV10": [-29.6, -20.0, -13.6, -9.0], "rev-vdW-DF2": [-22.2, -14.1, -8.6, -4.7], "optB88-vdW": [-19.9, -12.2, -7.1, -3.4], "spread": [9.7, 7.8, 6.5, 5.6]}}, "log10_share_of_sites_taken_if_it_did_not_react": {"r²SCAN+rVV10": [0.0, 0.0, 0.0, 0.0], "rev-vdW-DF2": [0.0, 0.0, 0.0, 0.0], "optB88-vdW": [0.0, 0.0, 0.0, 0.0], "spread": [0.0, 0.0, 0.0, 0.0]}}, "reactions": [{"equation": "Co(CO)₃(NO) → Co(CO)₂(NO)* + CO*", "note": "By r²SCAN+rVV10 at 150 °C its product mostly falls back, so its rate rests on the assumed further step, and would be higher if that is quicker, as when its parts move apart on the metal or one of them desorbs.", "vibrations": "calculated", "over_its_transition_state_from_the_bound_molecule": {"log10_prefactor_per_second_at_250_C": 13.5, "arrhenius_activation_energy_eV_at_250_C": {"r²SCAN+rVV10": 0.29, "rev-vdW-DF2": 0.19, "optB88-vdW": 0.09}, "log10_rate_constant_per_second": {"r²SCAN+rVV10": [10.0, 10.7, 11.1, 11.5], "rev-vdW-DF2": [11.2, 11.6, 11.9, 12.1], "optB88-vdW": [12.4, 12.6, 12.7, 12.8], "spread": [2.4, 1.9, 1.6, 1.3]}}, "log10_reverse_rate_constant_per_second": {"r²SCAN+rVV10": [8.4, 9.1, 9.6, 10.0], "rev-vdW-DF2": [9.0, 9.6, 10.1, 10.4], "optB88-vdW": [9.0, 9.6, 10.0, 10.3], "spread": [0.6, 0.5, 0.5, 0.4]}, "log10_rate_of_first_reaching_its_product_per_site_per_second": {"r²SCAN+rVV10": [4.3, 4.2, 4.2, 4.2], "rev-vdW-DF2": [4.3, 4.2, 4.2, 4.2], "optB88-vdW": [4.3, 4.2, 4.2, 4.2], "spread": [0.0, 0.0, 0.0, 0.0]}, "log10_rate_per_site_per_second_if_it_were_the_only_reaction": {"r²SCAN+rVV10": [1.6, 1.5, 1.5, 1.5], "rev-vdW-DF2": [2.2, 2.0, 1.9, 1.8], "optB88-vdW": [3.3, 3.0, 2.7, 2.5], "spread": [1.7, 1.5, 1.2, 1.0]}}, {"equation": "Co(CO)₃(NO) → Co(CO)₃* + NO*", "note": "By r²SCAN+rVV10 at 150 °C its product mostly falls back, so its rate rests on the assumed further step, and would be higher if that is quicker, as when its parts move apart on the metal or one of them desorbs.", "vibrations": "calculated", "over_its_transition_state_from_the_bound_molecule": {"log10_prefactor_per_second_at_250_C": 13.1, "log10_rate_constant_per_second": {"r²SCAN+rVV10": [8.0, 8.9, 9.6, 10.1], "rev-vdW-DF2": [8.0, 8.9, 9.6, 10.1], "optB88-vdW": [7.8, 8.8, 9.5, 10.0], "spread": [0.2, 0.1, 0.1, 0.1]}}, "log10_rate_per_site_per_second_if_it_were_the_only_reaction": {"r²SCAN+rVV10": [1.6, 1.3, 1.1, 0.9], "rev-vdW-DF2": [1.5, 1.2, 1.0, 0.9], "optB88-vdW": [1.4, 1.1, 0.9, 0.8], "spread": [0.2, 0.2, 0.2, 0.1]}}]}, "run_times": ["placing of the adsorbate's starts, by geometry alone: 3 s on 4 vCPUs (AMD EPYC).", "relaxations with a learned potential, and not DFT, 2 runs (73 atoms): 3 to 34 s each on one shared H100.", "anneals by molecular dynamics, and relaxations with a learned potential, and not DFT, 4 runs (73 atoms): 23 to 75 s each on one shared H100.", "search for poses with the learned potential PET-MAD-S 1.6.0 and D3 (73 atoms): 602 s on 16 vCPUs (Intel Xeon).", "r²SCAN+rVV10 relaxation in our DFT code, with the learned potential PET-MAD choosing the steps, 8 runs (64 to 73 atoms): 88 to 625 s each on 16 vCPUs (AMD EPYC, Intel Xeon).", "r²SCAN+rVV10 single point in our DFT code, with a search for lower electronic states, 22 runs (64 to 73 atoms): 602 to 3,382 s each on 16 vCPUs (AMD EPYC, Intel Xeon).", "r²SCAN+rVV10 relaxation of a molecule in our DFT code, with the learned potential PET-MAD choosing the steps (9 atoms): 257 s on 8 vCPUs (Intel Xeon).", "r²SCAN+rVV10 single point of a molecule in our DFT code, with a search for lower electronic states, 2 runs (9 atoms): 54 s each on 8 vCPUs (AMD EPYC).", "search for the step's paths with the learned potential PET-MAD and D3(BJ), 3 runs (73 atoms): 662 to 3,475 s each on 16 vCPUs (AMD EPYC).", "r²SCAN+rVV10 search for saddles and their ends in our DFT code, with the learned potential PET-MAD choosing the steps, 3 runs (73 atoms): 9,807 to 25,382 s each on 32 vCPUs (Intel Xeon).", "r²SCAN+rVV10 relaxation in our DFT code, with the learned potential PET-MAD choosing the steps (73 atoms): 757 s on 32 vCPUs (AMD EPYC).", "r²SCAN+rVV10 single point in our DFT code, with a search for lower electronic states, 4 runs (64 to 73 atoms): 558 to 1,432 s each on 32 vCPUs (AMD EPYC, Intel Xeon).", "rev-vdW-DF2 single point in our DFT code, with a search for lower electronic states, 3 runs (64 to 73 atoms): 382 to 1,114 s each on 16 vCPUs (AMD EPYC, Intel Xeon).", "optB88-vdW single point in our DFT code, with a search for lower electronic states, 3 runs (64 to 73 atoms): 276 to 819 s each on 16 vCPUs (AMD EPYC, Intel Xeon).", "RPBE single point in our DFT code, with a search for lower electronic states, 3 runs (64 to 73 atoms): 207 to 1,199 s each on 16 vCPUs (AMD EPYC, Intel Xeon).", "rev-vdW-DF2 single point of a molecule in our DFT code, with a search for lower electronic states (9 atoms): 37 s on 8 vCPUs (AMD EPYC).", "optB88-vdW single point of a molecule in our DFT code, with a search for lower electronic states (9 atoms): 37 s on 8 vCPUs (AMD EPYC).", "RPBE single point of a molecule in our DFT code, with a search for lower electronic states (9 atoms): 21 s on 8 vCPUs (AMD EPYC).", "rev-vdW-DF2 single points on 10 structures in our DFT code, with a search for lower electronic states (73 atoms): 2,373 s on 32 vCPUs (AMD EPYC).", "optB88-vdW single points on 10 structures in our DFT code, with a search for lower electronic states (73 atoms): 2,909 s on 32 vCPUs (Intel Xeon).", "RPBE single points on 10 structures in our DFT code, with a search for lower electronic states (73 atoms): 5,804 s on 32 vCPUs (Intel Xeon).", "r²SCAN+rVV10 single points on 10 structures in our DFT code, with a search for lower electronic states (73 atoms): 14,249 s on 60 vCPUs (AMD EPYC).", "rev-vdW-DF2 single points on 3 structures in our DFT code, with a search for lower electronic states, 2 runs (73 atoms): 1,075 to 1,445 s each on 16 vCPUs (AMD EPYC, Intel Xeon).", "optB88-vdW single points on 3 structures in our DFT code, with a search for lower electronic states, 2 runs (73 atoms): 966 to 3,806 s each on 16 vCPUs (AMD EPYC, Intel Xeon).", "RPBE single points on 3 structures in our DFT code, with a search for lower electronic states, 2 runs (73 atoms): 1,050 to 1,407 s each on 16 vCPUs (AMD EPYC, Intel Xeon).", "r²SCAN+rVV10 single points on 3 structures in our DFT code, with a search for lower electronic states, 2 runs (73 atoms): 3,152 to 3,251 s each on 32 vCPUs (AMD EPYC).", "rev-vdW-DF2 single point in our DFT code, with a search for lower electronic states (73 atoms): 154 s on 32 vCPUs (AMD EPYC).", "optB88-vdW single point in our DFT code, with a search for lower electronic states (73 atoms): 163 s on 32 vCPUs (AMD EPYC).", "RPBE single point in our DFT code, with a search for lower electronic states (73 atoms): 162 s on 32 vCPUs (AMD EPYC).", "r²SCAN+rVV10 single point in our DFT code, with a search for lower electronic states (73 atoms): 1,372 s on 60 vCPUs (Intel Xeon).", "r²SCAN+rVV10 force constants by finite differences in our DFT code, 5 runs (73 atoms): 2,746 to 5,660 s each on 16 vCPUs (AMD EPYC, Intel Xeon).", "r²SCAN+rVV10 force constants by finite differences in our DFT code (9 atoms): 260 s on 8 vCPUs (AMD EPYC)."]}